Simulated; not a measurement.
{"formula": "MgCr2Te4", "space_group": "Fd-3m", "property": "lattice thermal conductivity", "of": {"temperature_K": 300}, "method": {"name": "the phonons' Boltzmann equation with three-phonon, four-phonon and isotope scattering but none by spins, and wave-like tunnelling between branches, on forces from r²SCAN+rVV10", "program": "The DFT code, phono3py 4.13 and FourPhonon 1.3, with our own scripts for the force constants", "known_error": "In our test of r²SCAN near 300 K on 44 crystals that are bonded in three dimensions, it lay typically 13% above single crystals' measured values and 50% above polycrystals', and one in ten was off by a factor of 2. None of those was a metal or a magnet, or held hydrogen."}, "notes": ["The crystal is taken as perfectly ordered, and any mixing of its elements on one kind of site, as in a solid solution, would usually lower the conductivity, and greatly if their masses differ widely.", "The conductivity is a mean over directions, for the perfect lattice as it is at 0 K, whether or not that survives to this temperature.", "The forces are those of the ferromagnetic state that was calculated, at 0 K. Heat that the spins carry is left out, and so is their scattering of phonons. That scattering would lower the lattice's part, above all where the spins are disordered. In our test at 300 K, MnF₂, MnO and MnTe, and NiO and Fe₂O₃ with a U, came out at 0.7 to 1.4 times their measured conductivities, but Cr₂O₃ at 3.4 times.", "The strongest bonds set the cubic forces' share, which says little of a loosely held atom.", "The carriers' medians are weighted by the heat that each mode carries, and that of the free path needn't be the product of the other two. These medians follow whichever modes still carry the heat, so more scattering can raise them.", "Branches are counted from the lowest at each wavevector.", "The phonons' mesh has 729 wavevectors, and a listed mode's share of the heat is that of all its equivalent wavevectors together. The modes nearest Γ also stand for the longer waves that the mesh misses, so their shares, and those of the lowest frequencies, depend on the mesh.", "Tunnelling between branches is in the conductivity, and is left out of the shares of the heat and of the medians.", "The heat capacity and the diffusivity too are the vibrations' alone.", "Wavevectors q are in the reciprocal axes of the conventional cell.", "The values leave out spin–orbit coupling.", "The remaining notes are on the crystal's structure and ground state.", "Without a U, the gap in r²SCAN+rVV10 of a compound with moments on an open d shell can be several times too narrow.", "With spin–orbit coupling a gap in r²SCAN+rVV10 is usually too narrow, so it needn't be nearer the real one than the gap without.", "r²SCAN+rVV10 can choose the wrong magnetic order, or give one to a crystal that really has none."], "caution": "Some of these results are doubtful; see the notes after them.", "structure": {"origin_choice": 2, "cell": {"a": 11.572}, "sites": [["Mg", "8a", 0.125, 0.125, 0.125], ["Cr", "16d", 0.5, 0.5, 0.5], ["Te", "32e", 0.2626, 0.2626, 0.2626]], "relaxed_in": "r²SCAN+rVV10", "starting_structure": "a calculated one, made by putting other elements into a structure from the Materials Project or the Crystallography Open Database and relaxing it with the learned potential PET-OMat"}, "values": {"conductivity_W_per_m_K": 8.0, "isotopically_pure_conductivity_W_per_m_K": 8.3, "conductivity_in_100_nm_grains_W_per_m_K": 3.6, "frequency_below_which_heat_is_carried_in_100_nm_grains_cm-1": {"50%": 48, "90%": 89}, "percent_of_heat_by_the_lowest_three_branches_in_100_nm_grains": 59, "lattice_thermal_diffusivity_mm2_per_s": 5.7, "isochoric_heat_capacity_MJ_per_m3_K": 1.42, "heat_carriers": {"median_free_path_nm": 110, "median_speed_km_per_s": 1.9, "median_lifetime_ps": 54, "percent_of_heat_capacity_that_carries_half_the_heat": 1.2}, "frequency_below_which_heat_is_carried_cm-1": {"50%": 38, "90%": 79}, "percent_of_heat_by_frequency_cm-1": {"0 to 20": 12, "20 to 30": 25, "30 to 40": 22, "40 to 50": 11, "50 to 60": 6, "60 to 70": 5, "70 to 80": 9, "80 to 90": 5, "over 90": 5}, "percent_of_heat_by_branch": {"1": 22, "2": 29, "3": 24, "4": 0, "5": 4, "6": 7, "7 to 42": 12}, "modes_that_carry_the_most_heat": [{"branch": 3, "at": "q = (1/9, 1/9, 1/9)", "equivalent_wavevectors": 8, "frequency_cm-1": 23, "speed_km_per_s": 4.0, "lifetime_ps": 160, "percent_of_heat": 6.9}, {"branch": 3, "at": "q = (1/3, 1/9, 1/9)", "equivalent_wavevectors": 24, "frequency_cm-1": 40, "speed_km_per_s": 3.4, "lifetime_ps": 71, "percent_of_heat": 4.7}, {"branch": 3, "at": "q = (2/9, 2/9, 0)", "equivalent_wavevectors": 12, "frequency_cm-1": 35, "speed_km_per_s": 3.5, "lifetime_ps": 92, "percent_of_heat": 3.5}, {"branch": 2, "at": "q = (1/3, 1/9, 1/9)", "equivalent_wavevectors": 24, "frequency_cm-1": 22, "speed_km_per_s": 1.9, "lifetime_ps": 140, "percent_of_heat": 3.0}, {"branch": 2, "at": "q = (2/9, 2/9, 0)", "equivalent_wavevectors": 12, "frequency_cm-1": 20, "speed_km_per_s": 2.2, "lifetime_ps": 180, "percent_of_heat": 2.7}, {"branch": 1, "at": "q = (2/9, 0, 0)", "equivalent_wavevectors": 6, "frequency_cm-1": 14, "speed_km_per_s": 2.2, "lifetime_ps": 300, "percent_of_heat": 2.6}, {"branch": 2, "at": "q = (2/9, 0, 0)", "equivalent_wavevectors": 6, "frequency_cm-1": 14, "speed_km_per_s": 2.2, "lifetime_ps": 300, "percent_of_heat": 2.6}, {"branch": 1, "at": "q = (1/9, 1/9, 1/9)", "equivalent_wavevectors": 8, "frequency_cm-1": 10, "speed_km_per_s": 1.8, "lifetime_ps": 280, "percent_of_heat": 2.4}], "heat_capacity_weighted_anharmonic_linewidth_percent_of_frequency": 0.53, "cubic_forces_at_classical_thermal_displacements_percent_of_harmonic": 18, "four_phonon_percent_of_heat_carrying_phonons_scattering": 7, "tunnelling_percent_of_conductivity": 2}, "ground_state": {"method": "r²SCAN+rVV10", "program": "dft", "energy_above_hull_meV_per_atom": 16, "magnetic_order": "ferromagnetic"}, "notes_on_the_results": {"notes": ["The force constants were fitted to the forces in 44 randomly displaced supercells, without the long-range forces of Born charges, which couldn't be calculated.", "The conductivity would be 8% higher without four-phonon scattering, and 1% lower in the relaxation-time approximation.", "Our own correction for the longest sound waves, which phono3py's mesh samples poorly, gives 11% of the conductivity.", "The grains' walls are taken to scatter every phonon. The conductivity in grains includes 0.10 W/(m K) of tunnelling, which was calculated again with the walls' scattering added to the modes' widths.", "By the fitted force constants, the lowest optical mode at Γ is 64 cm⁻¹, with 84% of its kinetic energy on Te and 16% on Cr; and the lowest mode of the waves that double the cell, at L, is 35 cm⁻¹, moving the atoms mostly across the wavevector, with 82% of its kinetic energy on Te and 16% on Cr. Under 40 cm⁻¹ the fit can be off by tens of cm⁻¹, and can hide a weak instability. A mode can be low because its atoms are heavy, so these shares needn't show which atom is held most loosely.", "A separate calculation of its harmonic spectrum, by frozen waves, found no imaginary mode at its own wavevectors."]}, "run_times": {"this_property": ["Drawing of randomly displaced supercells: 1 s on 4 vCPUs (Intel Xeon).", "r²SCAN+rVV10 single point, 48 runs (spin-polarised): from 41 s (42 atoms, 18 k-points) to 2.5 min (70 atoms, 30 k-points) on 16 vCPUs (AMD EPYC), summing to 70 min.", "PBEsol+U single point, 13 runs (14 atoms, spin-polarised): from 6 s (16 k-points, light settings) to 21 s (6×6×6 k-mesh) on 4 vCPUs (AMD EPYC), summing to 2.8 min.", "PBEsol+U search for the lowest filling of the orbitals, 2 runs (14 atoms, 2×2×2 k-mesh, spin-polarised, light settings): 10 to 68 s each on 4 vCPUs (AMD EPYC).", "PBEsol+U relaxation (14 atoms, 5×5×5 k-mesh, spin-polarised, 5 steps): 11 s on 16 vCPUs (AMD EPYC).", "PBEsol+U single point with band energies, 2 runs (14 atoms, 6×6×6 k-mesh, spin-polarised): 15 s (bands at 29 k-points) and 29 s (bands at 84 k-points) on 16 vCPUs (AMD EPYC).", "PBEsol+U single point with band energies, 2 runs (14 atoms, 6×6×6 k-mesh, spin-polarised): 33 s (bands at 9 k-points) and 35 s (bands at 7 k-points) on 4 vCPUs (AMD EPYC).", "phono3py and FourPhonon, phonon Boltzmann transport with three-phonon scattering and randomly sampled four-phonon processes, after a fit of force constants to given forces (14 atoms, 729 three-phonon q-points): 93 s on 16 vCPUs (AMD EPYC).", "Together these used 20 vCPU-hours."]}}